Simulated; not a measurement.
{"material": "amorphous InGaZnO₄", "defect": "Ni in place of Zn", "method": "These results are calculated by density functional theory, in the hybrid HSE06 unless a key names another functional. The film is modelled by 6 periodic cells, with no surface, which were chosen from 8 for a low energy and a wide gap. First the learned potential PET-MAD-S 1.6 quenched them from the melt at about 60 K/ps, with springs to keep hot anions from pairing. r²SCAN then aged each by keeping whichever of over 100 local disturbances lowered it, and r²SCAN+rVV10 relaxed it to zero stress. Plain r²SCAN then relaxed its atoms once more. Each site is a random Zn atom of a cell. The film only relaxes about the defect, and isn't melted or annealed with it, so an impurity that was there during growth may be bonded otherwise. Our plane-wave PAW DFT code relaxed each charge at fixed volume and spin, first in r²SCAN (500 eV) from distorted starts and from the neighbouring charges' structures, and then in HSE06 (450 eV) from the best of those, at the k-point (¼, ¼, ¼), with Γ too for the band edges. Spin–orbit coupling and zero-point motion are left out. Charged cells have Kumagai and Oba's correction, and vertical levels that of Gake et al., both in our own code, with the film's dielectric constants from perturbation theory in r²SCAN, at Γ in one to three of its cells.", "known_error": "In our tests, mostly on vacancies, H and main-group guests in oxides and nitrides, a site's thermodynamic level in HSE06 moved by 0.05 eV in VASP at the same structures (root mean square), by 0.2 in a cell four times as large, and by 0.2 with 60% more starts, which moved a mean of six sites by 0.1. Most hardly moved, and a few by 1 eV or more. Those starts moved HSE06's vertical levels by 0.4 eV, and formation energies in both HSE06 and r²SCAN by 0.2, apart from two sites in Si₃N₄. Where we compared them, HSE06's gaps of such cells lay from about 1.5 eV under measured ones (SiO₂ and AlN) to about 1 over (Nb₂O₅), so whether a level near an edge is in a real film's gap isn't settled.", "check_against_measurements": "In HSE06, eleven vertical levels in amorphous oxides were 0.9 eV from measured absorption, photoemission and detrapping energies (root mean square), which misses our bar of 0.6, though an absorption also has the attraction that these leave out. The error in a change was 1.2 eV, against 2.1 for predicting none. HSE06's thermodynamic levels in two silicate glasses failed against redox potentials in melts: under 80% of pairs were in order, and changes were worse than predicting none. A melt compensates each charge and these cells don't, and the errors follow the defect's charge, by about 1 eV for each unit.", "definitions": "A level is the Fermi level at which two relaxed charges are equal in energy, whatever barrier lies between them. A vertical level keeps the atoms of its first charge, and has no attraction between electron and hole. Each method's edges are its own highest filled and lowest empty levels of the same cell with nothing added. They can be tail states, and they and the film's own traps can lie on the miscoordinated atoms that a fast quench leaves. U is the level at which a charge gains an electron less that at which it loses one. It is given only at sites where every carrier is on or beside the defect, and the spin on the Ni changes in both steps with no bond between anions made or broken, so its mean needn't be the difference of the mean levels. A carrier counts as spread if under about half of it lies in a sphere of 15 atoms' volume. So small a cell can't hold a shallow, hydrogen-like state. A state with no unpaired electron is spin-restricted. Each method has its own state of each charge, which is the lowest that it found, except that one with a spread carrier has to be 0.7 eV lower to count, and one with a carrier trapped elsewhere 0.5 eV. Charges that weren't tried can be lower, as the film itself can trap further carriers. A bond is any contact within 0.45 Å of the covalent radii's sum that no third atom bridges at over 80°. Formation energies have the Fermi level at the method's own valence edge, and exchange atoms with fcc Ni and hcp Zn. They leave out what the glass itself gained, where undoing the defect shows a gain. If the Ni held all the change, its formal valence would be the charge plus 2. An atom's spin or share is that in its Voronoi cell.", "charges_tried": ["+2", "+1", "0", "−1"], "site": "3 of 6", "place_angstrom": [10.49, 3.36, 5.53], "bonds_of_the_Zn_that_was_there_in_r2scan": "O at 1.94, O at 1.95, O at 2.02, O at 2.09 Å", "the_host_cells_atoms_by_number_of_bonds_in_r2scan": {"Ga": {"4": 9, "5": 6}, "In": {"5": 5, "6": 10}, "O": {"3": 24, "4": 36}, "Zn": {"4": 10, "5": 5}}, "structure_before_relaxing_made_from_the_r2scan_host": {"lattice_angstrom": [[11.193, -0.262, -0.136], [-0.263, 10.803, -0.078], [-0.131, -0.079, 10.673]], "positions_angstrom": {"Ga1": [0.13, 7.38, 0.63], "Ga2": [2.57, 9.74, 6.59], "Ga3": [3.86, 1.04, 4.49], "Ga4": [5.54, 6.13, 0.78], "Ga5": [6.96, 1.76, 7.5], "Ga6": [9.32, 9.32, 11.38], "Ga7": [7.17, 3.53, 2.09], "Ga8": [4.3, 9.15, 3.38], "Ga9": [9.48, 0.46, 6.67], "Ga10": [1.56, 3.1, 3.45], "Ga11": [9.74, 8.74, 3.86], "Ga12": [3.21, 8.13, 0.65], "Ga13": [6.94, 7.1, 3.56], "Ga14": [5.36, 2.3, 10.32], "Ga15": [8.97, 8.47, 6.85], "In16": [2.09, 1.77, 6.79], "In17": [7.76, 2.2, 4.61], "In18": [4.68, 3.79, 7.03], "In19": [1.55, 6.71, 3.29], "In20": [4.29, 6.9, 5.77], "In21": [10.52, 3.91, 1.05], "In22": [4.56, 4.21, 3.6], "In23": [0.8, 10.43, 9.0], "In24": [10.08, 5.67, 8.34], "In25": [3.47, 1.12, 1.37], "In26": [7.38, 5.16, 6.05], "In27": [1.71, 4.87, 6.41], "In28": [4.36, 10.01, 8.98], "In29": [6.05, 9.75, 5.97], "In30": [10.47, 2.58, 8.89], "O31": [6.67, 5.79, 10.16], "O32": [5.87, 8.57, 9.52], "O33": [6.16, 5.68, 4.44], "O34": [0.9, 1.2, 2.87], "O35": [2.98, 0.22, 8.07], "O36": [9.38, 7.53, 10.98], "O37": [10.04, 7.03, 6.79], "O38": [8.85, 4.21, 4.88], "O39": [2.71, 8.86, 9.72], "O40": [5.22, -0.16, 4.45], "O41": [5.42, 5.82, 7.2], "O42": [2.51, 4.77, 2.8], "O43": [8.6, 4.72, 1.95], "O44": [3.66, 4.84, 5.39], "O45": [9.15, 9.92, 8.02], "O46": [8.77, 7.16, 3.83], "O47": [5.62, 4.69, 1.85], "O48": [3.22, 7.77, 4.12], "O49": [0.42, 6.83, 9.6], "O50": [-0.2, 3.56, 3.12], "O51": [3.35, 2.34, 3.22], "O52": [8.77, 1.85, 7.92], "O53": [-0.13, 6.12, 1.99], "O54": [9.45, 4.27, 9.84], "O55": [0.45, 5.91, 4.91], "O56": [8.03, 5.49, 7.95], "O57": [7.86, 10.2, 0.2], "O58": [9.86, 1.55, 5.19], "O59": [4.2, 8.91, 6.79], "O60": [9.37, 9.59, 5.44], "O61": [5.9, 2.95, 8.68], "O62": [3.92, 3.08, 0.32], "O63": [7.15, 2.77, 0.35], "O64": [11.04, 4.04, 7.35], "O65": [5.83, 8.32, 4.36], "O66": [7.58, 0.6, 5.98], "O67": [0.3, 1.29, 7.91], "O68": [6.65, 3.17, 6.26], "O69": [9.58, 9.92, 2.47], "O70": [3.78, 6.37, 0.36], "O71": [10.19, 1.86, 0.18], "O72": [6.25, 0.13, 8.1], "O73": [2.97, 10.47, 2.74], "O74": [1.63, 8.0, 1.54], "O75": [8.46, 1.89, 2.61], "O76": [1.28, 3.08, 5.32], "O77": [-0.26, 9.97, 10.75], "O78": [1.03, 9.05, 7.35], "O79": [1.89, 1.07, 10.51], "O80": [2.33, 6.77, 6.89], "O81": [4.07, 2.02, 6.03], "O82": [2.71, 3.54, 7.93], "O83": [0.37, 8.59, 4.12], "O84": [4.63, 8.82, 1.57], "O85": [7.16, 8.22, 7.02], "O86": [6.14, 2.79, 3.45], "O87": [6.78, 7.31, 1.72], "O88": [5.08, 0.62, 0.07], "O89": [1.14, 3.99, 0.0], "O90": [2.34, 0.1, 5.33], "Zn91": [9.83, 5.36, 3.58], "Zn92": [2.28, 2.82, 9.67], "Zn93": [7.39, 9.79, 8.87], "Zn94": [0.44, 1.03, 1.0], "Zn95": [2.74, 4.76, 0.84], "Zn96": [8.29, 6.26, 0.84], "Zn97": [6.44, 6.92, 8.48], "Zn98": [6.34, 9.05, 0.74], "Zn99": [7.48, 4.16, 9.4], "Zn100": [1.2, 10.24, 3.52], "Zn101": [8.39, 1.27, 0.77], "Zn102": [10.22, 1.29, 3.25], "Zn103": [0.48, 7.66, 5.94], "Zn104": [1.86, 7.53, 8.55], "Ni105": [10.49, 3.36, 5.53]}}, "gap_in_hse06_ev": 2.7, "gap_in_r2scan_ev": 1.5, "levels": [{"charges": "+2/+1", "above_valence_edge_in_hse06_ev": 0.19, "below_conduction_edge_in_hse06_ev": 2.51, "above_valence_edge_in_r2scan_ev": -0.08}, {"charges": "+1/0", "above_valence_edge_in_hse06_ev": 1.0, "below_conduction_edge_in_hse06_ev": 1.7, "above_valence_edge_in_r2scan_ev": 0.71}, {"charges": "0/−1", "above_valence_edge_in_hse06_ev": null, "below_conduction_edge_in_hse06_ev": null, "notes_on_hse06": ["Here there is no value, as a carrier is spread over the cell at charge −1."]}], "vertical_levels": [{"from_charge": "+2", "to_charge": "+1", "above_valence_edge_in_hse06_ev": 1.38, "below_conduction_edge_in_hse06_ev": 1.32}, {"from_charge": "+1", "to_charge": "0", "above_valence_edge_in_hse06_ev": 2.23, "below_conduction_edge_in_hse06_ev": 0.47}, {"from_charge": "0", "to_charge": "+1", "above_valence_edge_in_hse06_ev": -0.09, "below_conduction_edge_in_hse06_ev": 2.79, "notes_on_hse06": ["Here it lies within the valence band."]}], "u_by_charge_in_hse06_ev": {"+1": 0.81}, "states_in_hse06": [{"charge": "+2", "unpaired_electrons": 0, "carriers": "on or beside the defect", "lowest_of_the_charges_tried_at_fermi_levels": "below 0.19 eV", "formation_energy_in_r2scan_ev": 0.37, "correction_included_in_hse06_ev": 0.59, "bonds_of_the_added_Ni": "O at 1.84, O at 1.88, O at 1.88, O at 1.89, O at 1.96, O at 2.03 Å", "other_minima": [{"uncorrected_energy_over_this_in_hse06_ev": -0.01, "unpaired_electrons": 2, "carriers": "some trapped elsewhere in the film"}, {"uncorrected_energy_over_this_in_hse06_ev": 0.46, "unpaired_electrons": 4}], "unpaired_electrons_tried_in_either_method": [0, 2, 4], "starts": {"HSE06": 3, "r²SCAN": 20}, "largest_force_ev_per_angstrom": 0.03, "relaxed_positions_of_atoms_that_moved_over_0.15_angstrom": {"O33": [6.35, 5.56, 4.36], "O38": [9.01, 4.24, 4.87], "O50": [-0.26, 3.56, 3.39], "O55": [0.32, 5.6, 4.94], "O58": [9.96, 1.84, 5.24], "O60": [9.53, 9.72, 5.45], "O64": [10.94, 3.98, 7.07], "O65": [5.71, 8.22, 4.43], "O69": [9.73, 9.93, 2.51], "Zn91": [9.64, 5.52, 3.46], "Ni105": [10.72, 3.57, 5.1]}}, {"charge": "+1", "unpaired_electrons": 1, "carriers": "on or beside the defect", "lowest_of_the_charges_tried_at_fermi_levels": "above 0.19 eV and below 1.00 eV", "formation_energy_in_r2scan_ev": 0.29, "correction_included_in_hse06_ev": 0.17, "bonds_of_the_added_Ni": "O at 1.84, O at 1.89, O at 1.90, O at 2.06, O at 2.11, O at 2.33 Å", "atoms_with_most_spin": [{"atom": "Ni105", "spin": 0.96}], "other_minima": [{"uncorrected_energy_over_this_in_hse06_ev": 0.45, "unpaired_electrons": 3}], "unpaired_electrons_tried_in_either_method": [1, 3], "starts": {"HSE06": 2, "r²SCAN": 12}, "largest_force_ev_per_angstrom": 0.012, "relaxed_positions_of_atoms_that_moved_over_0.15_angstrom": {"Ga9": [9.58, 0.58, 6.71], "O33": [6.31, 5.58, 4.39], "O55": [0.33, 5.65, 4.93], "O58": [9.93, 1.81, 5.2], "O60": [9.52, 9.72, 5.46], "O65": [5.74, 8.22, 4.44], "Zn91": [9.67, 5.52, 3.48], "Ni105": [10.67, 3.54, 5.08]}}, {"charge": "0", "unpaired_electrons": 2, "carriers": "on or beside the defect", "lowest_of_the_charges_tried_at_fermi_levels": "above 1.00 eV", "formation_energy_in_r2scan_ev": 0.99, "bonds_of_the_added_Ni": "O at 1.98, O at 2.00, O at 2.04, O at 2.18, O at 2.19, O at 2.33 Å", "atoms_with_most_spin": [{"atom": "Ni105", "spin": 1.73}], "unpaired_electrons_tried_in_either_method": [0, 2], "starts": {"HSE06": 1, "r²SCAN": 11}, "largest_force_ev_per_angstrom": 0.009, "relaxed_positions_of_atoms_that_moved_over_0.15_angstrom": {"O67": [0.4, 1.36, 8.03], "Ni105": [10.62, 3.5, 5.2]}}, {"charge": "−1", "unpaired_electrons": 3, "carriers": "some spread over the cell", "bonds_of_the_added_Ni": "O at 1.99, O at 1.99, O at 2.04, O at 2.18, O at 2.19, O at 2.33 Å", "atoms_with_most_spin": [{"atom": "Ni105", "spin": 1.73}], "other_minima": [{"uncorrected_energy_over_this_in_hse06_ev": 0.0, "unpaired_electrons": 1}], "unpaired_electrons_tried_in_either_method": [1, 3], "starts": {"HSE06": 4, "r²SCAN": 13}, "largest_force_ev_per_angstrom": 0.016, "relaxed_positions_of_atoms_that_moved_over_0.15_angstrom": {"O65": [5.91, 8.48, 4.22], "O73": [2.93, 10.36, 2.64], "Ni105": [10.62, 3.51, 5.19]}}]}